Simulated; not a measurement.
{"formula": "PrCuSn2", "space_group": "Cmcm", "property": "surface energy and work function", "of": {"face": "(0 1 0)", "termination": "Sn, with Pr at 1.16 Å beneath it as cut"}, "method": {"name": "r²SCAN on a slab", "program": "our DFT code", "known_error": "In our r²SCAN tests, work functions were 0.2 eV too low on average and up to 0.7 (37 faces of 16 crystals), and five elements' mean surface energies within 21% of measurement; compounds' are untested."}, "notes": ["The surface stress is rough: in our test on one face of a metal, it went from 0.8 to 1.9 N/m with the mesh and the thickness.", "The cut breaks 19.7 Pr–Sn (3.58 Å) and 9.8 Sn–Sn (2.80 Å) bonds per nm², for the two new faces together.", "The slab is bare and stoichiometric. A learned potential (PET-OMat) chose its cut and starting positions, from which r²SCAN relaxed it. A reconstruction may have been missed, and no other thickness was tried.", "The values leave out spin–orbit coupling.", "The remaining notes are on the crystal's structure and ground state.", "Pr is calculated as trivalent, with its 4f electrons held in the core, so their moment and levels are left out. Its PAW file is pslibrary's, regenerated with an added f projector that was set by agreement with VASP.", "The ground state's values with spin–orbit coupling are our DFT code's without it, plus the changes that VASP finds in r²SCAN, since our DFT code can't add it with our PAW files that hold 4f electrons in the core."], "structure": {"cell": {"a": 4.465, "b": 18.792, "c": 4.555}, "sites": [["Pr", "4c", 0, 0.1052, 0.25], ["Cu", "4c", 0, 0.3238, 0.25], ["Sn", "4c", 0, 0.4565, 0.25], ["Sn", "4c", 0, 0.7493, 0.25]], "relaxed_in": "r²SCAN", "starting_structure": "a calculated one from the Materials Project", "slab": {"atoms": 16, "thickness_A": 18.8, "surface_cell": {"a": 4.46, "b": 4.55, "gamma": 90.0}}}, "values": {"surface_energy_J_per_m2": 1.1, "work_function_eV": 4.83, "tensile_surface_stress_averaged_over_directions_N_per_m": 2.6, "outer_atoms_move_out_from_slab_middle_A": {"Sn": 0.13}}, "ground_state": {"method": "r²SCAN", "program": "our DFT code", "energy_above_hull_meV_per_atom": 24, "magnetic_order_without_4f_moments": "none"}, "run_times": {"this_property": ["The learned potential PET-OMat, first guess at the structure, which DFT may not use (8 atoms): 7 s on 4 vCPUs (Intel Xeon).", "The learned potential PET-OMat, screening and relaxations of candidate slabs, 3 runs (at most 112 atoms): from 33 s (1 face) to 3.2 min (14 faces) on 16 vCPUs (AMD EPYC), summing to 4.4 min.", "Our DFT code, r²SCAN relaxation in a fixed cell, 3 runs (cell with vacuum): from 29 s (16 atoms, 72 k-points, 5 steps) to 87 s (32 atoms, 24 k-points, 6 steps) on 16 vCPUs (AMD EPYC), summing to 2.6 min.", "Our DFT code, r²SCAN single point, 6 runs: from 18 s (8 atoms, 1,170 k-points) to 83 s (32 atoms, 54 k-points, cell with vacuum) on 16 vCPUs (AMD EPYC), summing to 3.7 min.", "Together these used 2.9 vCPU-hours.", "These runs were for 3 cuts of its faces together."]}}